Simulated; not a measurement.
{"material": "amorphous Al₂Mg₂O₅ on monolayer MoSe₂", "family": "amorphous insulators on monolayer channels", "design": {"channel": "MoSe2", "host": "Mg", "guest": "Al", "share": 0.5, "nitrogen": 0}, "what": "one cell of amorphous Al₂Mg₂O₅", "formula": "Al28Mg28O70", "method": "Quenched from the melt with the learned potential PET-MAD, which also gave the vibrations, and relaxed with its cell in r²SCAN (our DFT code). The gap with vibrations is from one snapshot, so its difference from the gap at rest is noisy. A gap is at Γ. It passes over one filled level for every 20 anions, and up to as many empty ones that are spread over fewer than ten atoms. The optical permittivity is from r²SCAN in VASP.", "check_against_measurements": {"summary": "This method failed its check, against 20 barriers for holes by photoemission on MoS₂ and WS₂ of one or more layers. A change of insulator was 1.31 eV off (root mean square), where 0.5 was allowed and predicting no change gives 1.28. The values were 1.0 eV off, and the worst, one each of TiO₂ and ZnO, 2.5 eV. Three changes of channel on silica were 0.95 eV off, against 0.57. Six conduction edges by internal photoemission were from 0.4 eV too low to 1.4 eV too high. These figures are from before hydrogen was tethered to the anions in the melt. The channel's gap, which the barrier for electrons subtracts, is unchecked, as are the density, the permittivity and the bonds.", "properties": {}}, "caveats": ["By our own rule, a cell is partly crystallised if its cations' strongest Bragg peak is over half a perfect crystal's. Glassy ones have 0.15 to 0.4 of it, and some lie between.", "The hybrid's gaps of these glasses can miss those of real films by about 2 eV either way. Silica's is 9.9 eV against a measured 8.9 (Afanas'ev and Stesmans, 2000)."], "quench_ps": 14.4, "partly_crystallised": false, "density_g_cm3": 2.829, "optical_permittivity_zz": 2.67, "gap_ev": {"r2scan": 4.083, "hse06": 5.125, "dielectric_dependent_pbe0": 7.093, "dielectric_dependent_pbe0_with_vibrations": 6.702}, "cations": {"Al": {"anions_around": 4.25, "median_bond_angstrom": 1.781}, "Mg": {"anions_around": 4.643, "median_bond_angstrom": 2.037}}, "largest_force_left_ev_angstrom": 0.04, "structure_from_learned_potential": {"lattice_angstrom": [[11.455, 0.0, 0.0], [0.0, 11.455, 0.0], [0.0, 0.0, 11.455]], "sites_fractional": [["Al", 0.8683, 0.1622, 0.6721], ["Mg", 0.1763, 0.0342, 0.7432], ["Mg", 0.6568, 0.1487, 0.4513], ["O", 0.1651, 0.6485, 0.7607], ["O", 0.4704, 0.3789, 0.2398], ["O", 0.4592, 0.8777, 0.5366], ["Al", 0.3063, 0.9116, 0.5722], ["O", 0.8515, 0.6892, 0.4006], ["O", 0.0807, 0.7998, 0.3588], ["O", 0.0601, 0.84, 0.8047], ["Mg", 0.5937, 0.8015, 0.9568], ["Mg", 0.5893, 0.2364, 0.6622], ["O", 0.202, 0.1632, 0.6002], ["O", 0.3377, 0.9511, 0.7326], ["Al", 0.6374, 0.5292, 0.8799], ["Mg", 0.3394, 0.1399, 0.4675], ["Al", 0.9242, 0.231, 0.3904], ["O", 0.0404, 0.6978, 0.5729], ["Mg", 0.425, 0.7063, 0.5072], ["O", 0.3971, 0.6268, 0.1287], ["Mg", 0.8504, 0.6315, 0.8052], ["Mg", 0.4122, 0.0561, 0.8737], ["O", 0.6961, 0.297, 0.1929], ["Al", 0.8982, 0.7513, 0.5386], ["O", 0.8765, 0.4802, 0.1246], ["O", 0.9425, 0.8966, 0.006], ["O", 0.1406, 0.2437, 0.0706], ["O", 0.7774, 0.465, 0.8746], ["Mg", 0.0778, 0.8398, 0.0903], ["O", 0.3556, 0.8376, 0.1763], ["O", 0.0348, 0.0703, 0.3794], ["Al", 0.9798, 0.5769, 0.0647], ["O", 0.9525, 0.0288, 0.7019], ["Mg", 0.0216, 0.0139, 0.5421], ["O", 0.6745, 0.5542, 0.549], ["Mg", 0.8002, 0.9425, 0.6589], ["O", 0.5285, 0.1875, 0.8166], ["O", 0.0919, 0.4714, 0.0503], ["O", 0.1486, 0.9263, 0.6086], ["O", 0.0855, 0.3033, 0.4061], ["O", 0.4402, 0.5312, 0.5257], ["Al", 0.9784, 0.6926, 0.3064], ["Mg", 0.8585, 0.4748, 0.2947], ["O", 0.3087, 0.7078, 0.3652], ["Mg", 0.5152, 0.9114, 0.3644], ["Mg", 0.385, 0.7752, 0.7579], ["Al", 0.2392, 0.2723, 0.7114], ["Al", 0.5614, 0.9811, 0.584], ["O", 0.8568, 0.3707, 0.4284], ["Al", 0.8288, 0.9122, 0.1057], ["Al", 0.2134, 0.3861, 0.0763], ["Mg", 0.3582, 0.0311, 0.168], ["O", 0.619, 0.3154, 0.4409], ["O", 0.3004, 0.9748, 0.4267], ["Mg", 0.2423, 0.8625, 0.3109], ["Mg", 0.6516, 0.055, 0.8363], ["O", 0.8506, 0.2515, 0.0386], ["O", 0.3412, 0.3886, 0.9956], ["Al", 0.1367, 0.4424, 0.3617], ["O", 0.1998, 0.5021, 0.4942], ["O", 0.6774, 0.6788, 0.8618], ["Al", 0.4144, 0.7084, 0.2559], ["Al", 0.8058, 0.1903, 0.1851], ["O", 0.429, 0.7657, 0.9228], ["O", 0.8912, 0.9016, 0.2481], ["O", 0.7978, 0.14, 0.3505], ["Al", 0.0273, 0.9392, 0.3055], ["Al", 0.1008, 0.7081, 0.8837], ["O", 0.8924, 0.9041, 0.5059], ["Al", 0.9618, 0.955, 0.8589], ["Al", 0.3394, 0.7472, 0.0431], ["O", 0.3581, 0.3597, 0.6827], ["O", 0.5019, 0.1221, 0.5526], ["O", 0.8979, 0.2615, 0.7823], ["Mg", 0.9038, 0.1616, 0.9156], ["Mg", 0.1246, 0.1592, 0.2491], ["O", 0.9159, 0.5133, 0.6964], ["Mg", 0.4538, 0.471, 0.0958], ["O", 0.954, 0.1928, 0.5474], ["Al", 0.6131, 0.3718, 0.2955], ["Al", 0.1882, 0.1384, 0.9672], ["O", 0.3047, 0.0526, 0.0101], ["Mg", 0.0778, 0.5285, 0.6592], ["Mg", 0.744, 0.3918, 0.0475], ["O", 0.6285, 0.9256, 0.7128], ["O", 0.6896, 0.846, 0.0931], ["Al", 0.7276, 0.4103, 0.5051], ["O", 0.031, 0.5484, 0.3321], ["Al", 0.8345, 0.3973, 0.749], ["Al", 0.5452, 0.5457, 0.6357], ["O", 0.69, 0.5024, 0.3138], ["Al", 0.3456, 0.3108, 0.2914], ["O", 0.7568, 0.0528, 0.1264], ["Al", 0.0903, 0.263, 0.5529], ["O", 0.5471, 0.4702, 0.7695], ["O", 0.5915, 0.4649, 0.0074], ["O", 0.7292, 0.1131, 0.6308], ["O", 0.5213, 0.0087, 0.2218], ["Al", 0.6153, 0.987, 0.1058], ["O", 0.3011, 0.1662, 0.2676], ["O", 0.9911, 0.7006, 0.1559], ["Mg", 0.4457, 0.3469, 0.8525], ["O", 0.3372, 0.3122, 0.4437], ["O", 0.8182, 0.7602, 0.6712], ["O", 0.1189, 0.3584, 0.6682], ["O", 0.2288, 0.4028, 0.2375], ["Mg", 0.1759, 0.6738, 0.4624], ["O", 0.9705, 0.6437, 0.9267], ["O", 0.5081, 0.6909, 0.6694], ["O", 0.0636, 0.0716, 0.9004], ["Al", 0.1319, 0.7804, 0.6703], ["O", 0.1913, 0.7486, 0.0006], ["O", 0.5571, 0.9846, 0.9624], ["Al", 0.3338, 0.4281, 0.542], ["O", 0.1371, 0.9614, 0.2001], ["Mg", 0.984, 0.3378, 0.096], ["O", 0.2759, 0.7554, 0.5976], ["O", 0.2531, 0.1838, 0.8319], ["Mg", 0.6769, 0.6445, 0.3947], ["O", 0.6495, 0.9699, 0.4532], ["Mg", 0.7988, 0.9688, 0.3775], ["Mg", 0.6537, 0.7569, 0.711], ["O", 0.7295, 0.3465, 0.647], ["O", 0.5368, 0.7359, 0.3456], ["O", 0.8156, 0.021, 0.8646], ["O", 0.9549, 0.2402, 0.2349]]}, "structure_after_r2scan": {"lattice_angstrom": [[11.524, 0.167, -0.006], [0.167, 11.409, -0.01], [-0.006, -0.01, 11.412]], "sites_fractional": [["Al", 0.8703, 0.1644, 0.6697], ["Mg", 0.174, 0.0374, 0.7425], ["Mg", 0.6585, 0.1457, 0.4511], ["O", 0.1651, 0.6435, 0.7613], ["O", 0.4717, 0.3791, 0.2422], ["O", 0.456, 0.8789, 0.5288], ["Al", 0.3032, 0.9123, 0.5725], ["O", 0.8517, 0.6945, 0.403], ["O", 0.0807, 0.7979, 0.3576], ["O", 0.0593, 0.836, 0.8065], ["Mg", 0.592, 0.8032, 0.9581], ["Mg", 0.5913, 0.2375, 0.6571], ["O", 0.2041, 0.1639, 0.6006], ["O", 0.3386, 0.9537, 0.7305], ["Al", 0.6355, 0.5333, 0.8826], ["Mg", 0.3391, 0.1392, 0.4671], ["Al", 0.9246, 0.2216, 0.3898], ["O", 0.0423, 0.6983, 0.5735], ["Mg", 0.4257, 0.7063, 0.5068], ["O", 0.3954, 0.626, 0.1291], ["Mg", 0.8492, 0.6331, 0.8085], ["Mg", 0.4103, 0.0585, 0.8695], ["O", 0.6969, 0.3001, 0.1924], ["Al", 0.8998, 0.7536, 0.5417], ["O", 0.8765, 0.4806, 0.1252], ["O", 0.9422, 0.8968, 0.005], ["O", 0.1426, 0.2412, 0.0738], ["O", 0.7751, 0.4661, 0.875], ["Mg", 0.0761, 0.8378, 0.0911], ["O", 0.3566, 0.8388, 0.1778], ["O", 0.0302, 0.0708, 0.3782], ["Al", 0.9792, 0.5754, 0.0664], ["O", 0.9557, 0.0305, 0.7041], ["Mg", 0.0214, 0.0127, 0.5425], ["O", 0.6738, 0.5584, 0.552], ["Mg", 0.8007, 0.9468, 0.6638], ["O", 0.5274, 0.1897, 0.8122], ["O", 0.0909, 0.4676, 0.0494], ["O", 0.1474, 0.9249, 0.6128], ["O", 0.0908, 0.2996, 0.4023], ["O", 0.4394, 0.5306, 0.5314], ["Al", 0.9777, 0.6913, 0.3079], ["Mg", 0.8627, 0.4655, 0.296], ["O", 0.311, 0.7094, 0.367], ["Mg", 0.5209, 0.9068, 0.3584], ["Mg", 0.3868, 0.7782, 0.7591], ["Al", 0.2369, 0.2735, 0.712], ["Al", 0.557, 0.9784, 0.5795], ["O", 0.8583, 0.3636, 0.4312], ["Al", 0.8288, 0.9118, 0.1041], ["Al", 0.2142, 0.3826, 0.0767], ["Mg", 0.361, 0.0297, 0.1649], ["O", 0.6197, 0.3136, 0.4431], ["O", 0.2884, 0.9781, 0.4297], ["Mg", 0.2416, 0.8647, 0.3118], ["Mg", 0.6491, 0.0565, 0.8348], ["O", 0.8506, 0.2518, 0.0376], ["O", 0.3425, 0.3849, 0.9965], ["Al", 0.1376, 0.4403, 0.3612], ["O", 0.2011, 0.5026, 0.4909], ["O", 0.6763, 0.6819, 0.8608], ["Al", 0.4145, 0.7066, 0.2565], ["Al", 0.806, 0.1904, 0.1834], ["O", 0.429, 0.7681, 0.9249], ["O", 0.8917, 0.9017, 0.2465], ["O", 0.7974, 0.136, 0.3482], ["Al", 0.0259, 0.9392, 0.3038], ["Al", 0.1011, 0.7032, 0.8854], ["O", 0.8934, 0.9064, 0.5086], ["Al", 0.9629, 0.9544, 0.8581], ["Al", 0.3388, 0.748, 0.0438], ["O", 0.3536, 0.3609, 0.6856], ["O", 0.5025, 0.122, 0.5494], ["O", 0.8968, 0.2633, 0.7804], ["Mg", 0.9002, 0.1613, 0.9126], ["Mg", 0.1273, 0.1588, 0.2522], ["O", 0.9126, 0.5158, 0.6964], ["Mg", 0.4528, 0.4686, 0.0955], ["O", 0.9587, 0.191, 0.5475], ["Al", 0.6137, 0.3716, 0.2982], ["Al", 0.186, 0.135, 0.9681], ["O", 0.3054, 0.0491, 0.0076], ["Mg", 0.0737, 0.5303, 0.6602], ["Mg", 0.7454, 0.396, 0.0483], ["O", 0.6267, 0.9289, 0.709], ["O", 0.6916, 0.8473, 0.0916], ["Al", 0.727, 0.4123, 0.5014], ["O", 0.0262, 0.5432, 0.3314], ["Al", 0.832, 0.4004, 0.7469], ["Al", 0.5458, 0.5483, 0.6383], ["O", 0.695, 0.4966, 0.3269], ["Al", 0.3489, 0.3099, 0.2922], ["O", 0.7558, 0.0547, 0.1224], ["Al", 0.0908, 0.2634, 0.5505], ["O", 0.5435, 0.4756, 0.7741], ["O", 0.5939, 0.4751, 0.014], ["O", 0.7338, 0.1164, 0.6259], ["O", 0.5228, 0.0087, 0.2198], ["Al", 0.617, 0.9899, 0.1033], ["O", 0.3052, 0.1655, 0.2675], ["O", 0.9913, 0.6993, 0.1569], ["Mg", 0.4427, 0.3503, 0.8472], ["O", 0.3409, 0.312, 0.4447], ["O", 0.8197, 0.7639, 0.6741], ["O", 0.1165, 0.3603, 0.6654], ["O", 0.2311, 0.4025, 0.2372], ["Mg", 0.1795, 0.6751, 0.4637], ["O", 0.9712, 0.6418, 0.9277], ["O", 0.5096, 0.696, 0.6688], ["O", 0.0623, 0.0702, 0.9032], ["Al", 0.1331, 0.7782, 0.6727], ["O", 0.1914, 0.7458, 0.0019], ["O", 0.5565, 0.9873, 0.9607], ["Al", 0.3343, 0.4287, 0.5432], ["O", 0.1347, 0.9612, 0.1991], ["Mg", 0.9844, 0.3348, 0.0937], ["O", 0.2779, 0.7548, 0.6006], ["O", 0.2473, 0.1834, 0.8325], ["Mg", 0.681, 0.646, 0.3974], ["O", 0.6499, 0.9645, 0.4515], ["Mg", 0.7993, 0.9644, 0.378], ["Mg", 0.6553, 0.7585, 0.7077], ["O", 0.7265, 0.3511, 0.6465], ["O", 0.5381, 0.7314, 0.3433], ["O", 0.8138, 0.02, 0.8594], ["O", 0.9524, 0.2396, 0.2343]]}, "run_times": ["r²SCAN and HSE06 on the channel in our DFT code, 2 runs (3 to 12 atoms): 10 to 58 s each on 16 vCPUs (AMD EPYC).", "melt, quench and vibrations of the glass with PET-MAD, 6 runs (126 atoms): 1,269 to 2,663 s each on 4 vCPUs (AMD EPYC, Intel Xeon).", "r²SCAN relaxation of the glass in our DFT code, 6 runs (126 atoms): 90 to 244 s each on 16 vCPUs (AMD EPYC, Intel Xeon).", "levels of the glass in our DFT code, once with HSE06 and twice with dielectric-dependent PBE0, 6 runs (126 atoms): 185 to 324 s each on 16 vCPUs (AMD EPYC).", "melt and quench of the film with PET-MAD, 16 runs (165 atoms): 1,434 to 2,857 s each on 4 vCPUs (AMD EPYC, Intel Xeon).", "relaxation of the sheet on the film with PET-MAD and D3, 16 runs (201 atoms): 438 to 733 s each on 4 vCPUs (AMD EPYC, Intel Xeon).", "r²SCAN+rVV10 relaxation of the stack in our DFT code, 16 runs (201 atoms): 74 to 218 s each on 16 vCPUs (AMD EPYC, Intel Xeon)."]}